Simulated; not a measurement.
{"formula": "NaBS2", "space_group": "R-3c", "property": "surface energy and band edges", "of": {"face": "(1 0 -1 1)", "termination": "S, with BS at 0.74 Å beneath it as cut"}, "method": {"name": "r²SCAN on a slab, with HSE06 for the band edges that are marked so", "program": "dft", "known_error": "In our tests on ten faces, ionisation energies were on average 0.4 eV off in HSE06 and 0.8 in r²SCAN, and up to 1.1 and 1.7 too low (MgO), and seven faces' affinities 0.3 and 0.4 eV off on average, and up to 0.9 and 1.2; the surface energy is untested."}, "notes": ["The band edges are the crystal's own, and leave out the face's states in the gap.", "The cut parts a slightly buckled plane of atoms, and a face that ends in the whole plane can have very different values.", "The cut breaks 13.2 Na–S (2.95 to 3.43 Å) bonds per nm², for the two new faces together.", "The slab is bare and stoichiometric. A learned potential (PET-OMat) chose its cut and starting positions, from which r²SCAN relaxed it, with its middle held. A reconstruction may have been missed.", "The remaining notes are on the crystal's structure and ground state.", "The gap in r²SCAN is typically 20 to 30% too narrow, by our tests."], "structure": {"cell": {"a": 15.09, "c": 7.475}, "sites": [["Na", "18e", 0.4624, 0, 0.25], ["B", "18e", 0.1182, 0, 0.25], ["S", "18e", 0.2354, 0, 0.25], ["S", "18e", 0.8764, 0, 0.25]], "relaxed_in": "r²SCAN", "starting_structure": "a measured one from the Crystallography Open Database", "slab": {"atoms": 72, "thickness_A": 19.5, "surface_cell": {"a": 9.06, "b": 9.06, "gamma": 112.7}}}, "values": {"surface_energy_J_per_m2": 0.18, "ionisation_energy_eV": 6.09, "electron_affinity_eV": 3.25, "ionisation_energy_hse06_eV": 6.53, "electron_affinity_hse06_eV": 3.03, "gap_at_face_eV": 2.58, "filled_surface_states_above_valence_top_eV": 0.25, "tensile_surface_stress_averaged_over_directions_N_per_m": -0.1, "outer_atoms_move_out_from_slab_middle_A": {"S": -0.03}}, "ground_state": {"method": "r²SCAN", "program": "dft", "energy_above_hull_meV_per_atom": 3, "magnetic_order": "none"}, "run_times": {"this_property": ["The learned potential PET-OMat, first guess at the structure, which DFT may not use (24 atoms): 10 s on 4 vCPUs (AMD EPYC).", "The learned potential PET-OMat, screening and relaxations of candidate slabs, 3 runs (at most 128 atoms): from 2.0 min (1 face) to 9.7 min (13 faces) on 16 vCPUs (AMD EPYC), summing to 15 min.", "r²SCAN relaxation in a fixed cell, 8 runs (cell with vacuum): from 19 s (48 atoms, 6 k-points, 5 steps) to 94 s (192 atoms, 4 k-points, 6 steps) on 16 vCPUs (AMD EPYC), summing to 5.0 min.", "r²SCAN single point, 10 runs (cell with vacuum): from 12 s (48 atoms, 4 k-points) to 42 s (192 atoms, 4 k-points) on 16 vCPUs (AMD EPYC), summing to 3.9 min.", "r²SCAN single point, 5 runs: from 14 s (24 atoms, 40 k-points) to 42 s (48 atoms, 4 k-points, cell with vacuum) on 4 vCPUs (AMD EPYC), summing to 2.0 min.", "r²SCAN single point with band energies, 4 runs (cell with vacuum): from 38 s (72 atoms, 9 k-points, bands at 17 k-points) to 1.9 min (192 atoms, 4 k-points, bands at 6 k-points) on 16 vCPUs (AMD EPYC), summing to 4.4 min.", "r²SCAN single point with band energies (24 atoms, 3×3×3 k-mesh, bands at 1 k-point): 8 s on 4 vCPUs (AMD EPYC).", "HSE06 single point with band energies (24 atoms, 3×3×3 k-mesh, bands at 2 k-points): 31 s on 16 vCPUs (AMD EPYC).", "HSE06 single point, 4 runs (cell with vacuum): from 55 s (48 atoms, 4 k-points) to 88 s (120 atoms, 1 k-point) on 16 vCPUs (AMD EPYC), summing to 4.4 min.", "Together these used 8.9 vCPU-hours.", "These runs were for 4 cuts of its faces together."]}}